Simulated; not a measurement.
{"formula": "OsP4", "space_group": "P2_1/c", "property": "electric field gradients and quadrupole couplings", "method": {"name": "r²SCAN", "program": "dft", "known_error": "These runs use's own PAW data, which differ from the ground state's."}, "notes": ["The gradients are for atoms at rest. Vzz is the tensor's principal value of largest size. A coupling is the size of eQVzz/h, for the isotope's tabulated quadrupole moment Q (Stone, IAEA, INDC(NDS)-0833, 2021). A site's number counts its element's sites in the structure's order.", "Spin–orbit coupling is left out, which can move the gradients at and beside Os. In our tests it moved some heavy elements' by next to nothing, and Bi's in Bi₂Se₃ by over half.", "We haven't compared a gradient at Os with measurement, so the known error doesn't cover it."], "caution": "Some of these results are doubtful; see the notes after them.", "structure": {"cell": {"a": 4.708, "b": 4.694, "c": 7.122, "beta": 99.64}, "sites": [["Os", "2a", 0, 0, 0], ["P", "4e", 0.2162, 0.19, 0.7486], ["P", "4e", 0.378, 0.6516, 0.0891]], "relaxed_in": "r²SCAN", "starting_structure": "a calculated one from the Materials Project"}, "values": {"sites": {"Os": {"Vzz_1e21_V_per_m2": 27.9, "asymmetry": 0.44, "Vzz_axis": "towards a neighbouring P", "isotope": "189Os", "quadrupole_coupling_size_MHz": 580, "highest_NQR_line_MHz": 299}, "P1": {"Vzz_1e21_V_per_m2": -8.01, "asymmetry": 0.67}, "P2": {"Vzz_1e21_V_per_m2": -5.17, "asymmetry": 0.87}}}, "ground_state": {"method": "r²SCAN", "program": "dft", "energy_above_hull_meV_per_atom": 17, "magnetic_order": "none"}, "notes_on_the_results": {"notes": ["By Löwdin's projections in the DFT code, Os's d orbitals hold 7.26 electrons, and dxy + dx²−y² − (dxz + dyz)/2 − dz² is +0.09, with z along the axis of Vzz. These counts move charge from anions to cations, so they compare only between sites with like neighbours, and to about 0.03 electron. A positive imbalance makes Vzz more positive, but uneven p orbitals, which aren't counted, often outweigh it.", "Where the asymmetry is near 1, Vzz's sign and axis say little.", "The remaining notes are on the crystal's structure and ground state.", "The crystal lies 17 meV per atom above another structure of this formula, one from the Materials Project in space group P-1.", "At its size, the gap in r²SCAN is typically 20 to 40% too narrow, by our tests, and can be under half the real one."]}, "run_times": {"this_property": ["r²SCAN single point with electric field gradients (10 atoms, 224 k-points): 34 s on 4 vCPUs (Intel Xeon).", "r²SCAN single point (10 atoms, 224 k-points): 15 s on 4 vCPUs (AMD EPYC).", "Together these used 3.3 vCPU-minutes."]}}